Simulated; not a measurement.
{"formula": "CaS", "space_group": "Fm-3m", "property": "point defect", "of": {"defect": "Ca vacancy"}, "method": {"name": "r²SCAN supercell at one k-point, searched from several starting structures in PBEsol, corrected for its size, and set against HSE06's band edges", "program": "VASP 6.6.1, with our DFT code for the band edges and the permittivity, and pydefect 0.10.1 for the correction", "known_error": "This sort of defect wasn't checked systematically, but donors' levels deeper than 0.1 eV were 0.4 eV from measured ones on average, and anion vacancies' 0.6 eV, and localised holes were up to 0.8 eV too deep; formation energies were 0.5 eV off for Schottky and Frenkel pairs, nearly all in halides, and a like calculation of neutral oxygen vacancies was 0.8 eV off."}, "notes": ["At a charge of 0 or above, the vacancy's holes can bond the anions around it in many ways. So further starting structures brought those anions together, or moved one towards the empty site. The most promising new structures, if any, were also relaxed in r²SCAN, and count where it finds them clearly lower. A still lower one isn't ruled out.", "The remaining notes are on the crystal's structure and ground state.", "The gap in r²SCAN is typically 20 to 30% too narrow, by our tests."], "caution": "Some of these results are doubtful; see the notes after them.", "structure": {"cell": {"a": 5.696}, "sites": [["Ca", "4a", 0, 0, 0], ["S", "4b", 0.5, 0.5, 0.5]], "relaxed_in": "r²SCAN", "starting_structure": "a measured one from the Crystallography Open Database"}, "values": {"host_band_gap_eV": 3.42, "stable_charges": [2, -1, -2], "transition_levels": [{"charges": "+2/-1", "above_valence_band_eV": null, "below_conduction_band_eV": null}, {"charges": "-1/-2", "above_valence_band_eV": 1.01, "below_conduction_band_eV": 2.4, "kind": "hole localised at the defect"}], "formation_energy_with_fermi_level_at_valence_band_top_eV": {"+4": 2.39, "+3": 2.29, "+2": 2.0, "+1": 2.91, "0": 3.5, "-1": 3.62, "-2": 4.63}, "formation_energy_with_fermi_level_in_mid_gap_eV": 1.22, "growth_for_these_energies": {"favours_the_defect": "most", "chemical_potentials_from_elements_at_0_K_eV": {"Ca": -4.92}, "in_equilibrium_with": ["elemental S"]}, "opposite_growth": {"chemical_potentials_from_elements_at_0_K_eV": {"Ca": 0.0}, "in_equilibrium_with": ["elemental Ca"], "adds_to_formation_energy_eV": 4.92}, "unpaired_electrons": {"+2": 0, "-1": 1, "-2": 0}, "capture_of_a_carrier": {"charge_before": -1, "captures": "electron", "zero_phonon_line_eV": 2.4, "relaxation_energy_eV": 0.54, "mean_phonon_energy_meV": 32, "huang_rhys_factor": 17.0, "classical_barrier_to_nonradiative_capture_eV": 1.61, "emission_peak_if_radiative_eV": 1.86, "emission_width_at_300_K_eV": 0.42}}, "ground_state": {"method": "r²SCAN", "program": "our DFT code", "energy_above_hull_meV_per_atom": 0, "magnetic_order": "none"}, "notes_on_the_results": {"notes": ["Charges from +4 to −2 were calculated, in a supercell of 54 atoms whose images lie 12.1 Å apart. There, at one mean-value k-point, away from Γ, VASP relaxed 31 defect structures with PBEsol, and then, with r²SCAN, the best at each charge that the defect held. A relaxation stops, often at its first step in the second functional, once it is predicted to gain under 4 meV more in the first or 8 meV in the second, and that gain is counted. One that runs out of steps may have up to 50 meV left. The size correction (after Kumagai and Oba) uses a static permittivity of 10.8.", "Aligned by the mean electrostatic potential, HSE06's valence-band top lies 0.39 eV below r²SCAN's, and its conduction-band bottom 0.22 eV above r²SCAN's, whose gap is 2.81 eV with the supercell's settings. Unless it is said below, a deep level stays put while those edges move, so its depth changes by that edge's shift.", "The level (+2/−1) isn't settled, since if the localised hole comes out too deep, it comes out too near the valence band. The crossing (+2/−2) doesn't depend on that, and lies 0.66 eV above the valence-band top. At the level (−1/−2) the hole is localised on a single S (one with 5 Ca neighbours). Its energy is taken from the orbital that it empties, in the distorted cell with that orbital filled, since r²SCAN would spread it out, and moves with the valence-band top from r²SCAN to HSE06.", "At a charge of −2, its 6 nearest S (at first 2.85 Å away) move about 0.1 Å outwards. At a charge of +2, one S atom nearby moves 2.4 Å, into the empty site, and then has 2 S at 2.12 Å. At a charge of −1 the defect has the localised hole. 64% of its orbital is on one S, with 8% on another S nearby. The first S's 5 bonds to Ca, of 2.75 to 2.80 Å, lengthen by between 0.09 and 0.18 Å.", "At a charge of +4 it or the atoms near it can rearrange, but the best such structure that was found misses being stable by 0.39 eV where it comes nearest: one S atom nearby moves 3.2 Å, into the empty site, and then has 3 S at 2.08 to 2.13 Å.", "At a charge of −1 the defect can capture an electron from the conduction-band bottom, which frees 2.40 eV. The atoms then move, by 1.7 amu^½ Å in mass-weighted distance, and give 0.54 eV to phonons, so the emission peaks at 1.86 eV. Of that relaxation, 0.24 eV is the correction for the cell's size, mostly for the ions' polarisation beyond it. The motion and its forces are only those within the cell. By the forces that set off that motion, the phonons' mean energy is 32 meV, and so the Huang–Rhys factor is 17. That makes the band 0.31 eV wide at half its height in the cold, and 0.42 eV at 300 K. The two states' parabolas cross 1.6 eV up, which is the classical barrier to capture without light. Any error in HSE06's gap passes into these energies. Stiff modes rule the phonons' mean energy, so the Huang–Rhys factor is a lower bound. In our tests in GaN, this method's emission peaks were 0.15 to 0.9 eV too low.", "These numbers aren't settled, and are only for information. Counted from the valence-band top, the runs put the level (+2/−1) at 0.54 eV.", "With the Fermi level less than 1.10 eV below the conduction-band bottom its energy is below zero, so it would form until it had pushed the Fermi level back.", "The size correction reaches 2.1 eV, so the energy at a charge of +4 is less sure. Only the nearest neighbours are listed, so longer bonds may be left out. HSE06 often makes so wide a gap too narrow, by a few tenths of an eV or, in the widest, by over 2 eV, so levels may lie further from one edge or both than is given, and one just inside the true gap may be missed. The edges' error also passes into the formation energies of charged states, and of those with a shallow or localised carrier."]}, "run_times": {"this_property": ["Our DFT code, r²SCAN single point (2 atoms, 6×6×6 k-mesh): 4 s on 4 vCPUs (AMD EPYC).", "Our DFT code, HSE06 single point (2 atoms, 6×6×6 k-mesh): 4 s on 16 vCPUs (AMD EPYC).", "Our DFT code, r²SCAN single point with band energies (2 atoms, 7×7×7 k-mesh, bands at 4 k-points): 4 s on 4 vCPUs (AMD EPYC).", "Our DFT code, r²SCAN DFPT Γ-point phonons, permittivity and Born charges with their ground state (2 atoms, 6×6×6 k-mesh, further k-points of its own for the field's response): 8 s on 4 vCPUs (AMD EPYC).", "pydefect, finite-size charge corrections, 36 runs: 2 to 4 s each on 4 vCPUs, summing to 87 s.", "Its runs, timed or not, include those on the perfect crystal, and any on an element, but not those behind its hull of competing phases."]}}